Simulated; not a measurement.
{"formula": "La4FeCl5", "space_group": "C2/m", "property": "Bader charges", "method": {"name": "r²SCAN+rVV10, with Bader's analysis of the density", "program": "our DFT code", "known_error": "In our tests on over 100 crystals, our DFT code's and VASP's mean charges of an element differed by 0.01 e in the median, and by about 0.3 e at most, in perchlorates, where our DFT code's match a calculation with all the electrons."}, "notes": ["Sites are numbered by element in the order of the structure's list, and are given only where an element's atoms differ by 0.05 e or more.", "A Bader charge is not an oxidation state: in a salt it's usually smaller, and in an alloy it also counts how the atoms share the space.", "Our own script averages the atoms' charges, and gives any maximum of the density on a bond between two like atoms of a non-metal or metalloid to those atoms.", "Electrons between the atoms, as in an electride, count as an atom's unless the density has a maximum there.", "The remaining notes are on the crystal's structure and ground state.", "Without a U, r²SCAN+rVV10 can turn an insulating oxide or halide with moments into a metal.", "r²SCAN+rVV10 can give a metal moments that are too large, or that the real one lacks, and can choose the wrong order.", "r²SCAN puts the magnetic metals Cr, Fe and Co too low in energy beside many of their compounds, so this crystal's energy above the hull may be too high."], "caution": "The crystal's structure or ground state is in some doubt; see the notes after the results.", "structure": {"cell": {"a": 17.123, "b": 4.165, "c": 8.933, "beta": 125.78}, "sites": [["La", "4i", 0.159, 0, 0.083], ["La", "4i", 0.4345, 0, 0.6739], ["Fe", "2a", 0, 0, 0], ["Cl", "2c", 0, 0, 0.5], ["Cl", "4i", 0.2401, 0, 0.63], ["Cl", "4i", 0.3579, 0, 0.1604]], "relaxed_in": "r²SCAN+rVV10", "starting_structure": "a calculated one from the Alexandria database"}, "values": {"mean_charges_e": {"La": 1.45, "Fe": -1.75, "Cl": -0.81}, "charges_of_unlike_sites_e": {"La1": 1.33, "La2": 1.58}, "mean_basin_volumes_Å3": {"La": 24.2, "Fe": 28.8, "Cl": 26.5}}, "ground_state": {"method": "r²SCAN+rVV10", "program": "our DFT code", "energy_above_hull_meV_per_atom": 48, "magnetic_order": "ferromagnetic", "kind_of_order_is_decided_in_this_method": false}, "notes_on_the_results": {"notes": ["The remaining notes are on the crystal's structure and ground state.", "The crystal's relaxation moved far from the starting structure.", "The magnetic order is undecided, since the lowest states are too close to rank with confidence."]}, "run_times": {"this_property": ["Our DFT code, r²SCAN+rVV10 single point with Bader charges (10 atoms, 432 k-points, spin-polarised): 2.0 min on 16 vCPUs (Intel Xeon)."]}}